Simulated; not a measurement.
{"formula": "CaLa5Ir4", "space_group": "C2/m", "property": "relaxed structure and formation energy", "method": {"name": "r²SCAN", "program": "our DFT code", "known_error": "On alloys and other crystals with few anions or none in our tests, it missed measured formation enthalpies by 0.05 eV per atom and volumes by 1.5% on average. Its competing phases and elements may have used any of our builds. Put on one zero, their energies agreed within 0.13 meV per atom in nine of ten, but about one magnetic run in fifty ended in another state."}, "notes": ["A learned potential took the relaxation's first steps, and DFT finished it. No distortion of lower symmetry was looked for, except any that an order of spins or orbitals brings, so the crystal may be unstable against one.", "The values with spin–orbit coupling rest on a further run, with no atom moved. All the others leave it out. In our tests on six compounds, our DFT code and VASP differed by 0.01 eV per atom on average in the coupling's effect on the formation energy.", "The hull is built from a list of measured and predicted phases of these elements, in the same method. Most of those were relaxed by a learned potential and then loosely by DFT, which in a few left the potential's cell as it was.", "In our tests the cohesive energies of 22 transition metals missed by 0.4 eV per atom on average, and a compound carries its elements' errors in proportion.", "The states at the Fermi level are averaged over about 0.1 eV.", "A label such as La1 counts that element's sites, in the structure's order.", "The formation energy is relative to fcc Ca, double hcp La and fcc Ir.", "Our list of phases has no other structure of this formula, so none was compared."], "structure": {"cell": {"a": 14.818, "b": 5.084, "c": 7.133, "beta": 95.66}, "sites": [["Ca", "2a", 0, 0, 0], ["La", "2c", 0, 0, 0.5], ["La", "4i", 0.3321, 0, 0.467], ["La", "4i", 0.3408, 0, 0.9711], ["Ir", "4i", 0.1709, 0, 0.7537], ["Ir", "4i", 0.4871, 0, 0.7314]], "relaxed_in": "r²SCAN", "before_relaxation": {"source": "a calculated one from the Alexandria database", "space_group": "C2/m", "cell": {"a": 14.945, "b": 5.069, "c": 7.148, "beta": 94.85}, "sites": [["Ca", "2a", 0, 0, 0], ["La", "2c", 0, 0, 0.5], ["La", "4i", 0.3316, 0, 0.4706], ["La", "4i", 0.3413, 0, 0.9756], ["Ir", "4i", 0.1709, 0, 0.7529], ["Ir", "4i", 0.4879, 0, 0.7314]]}}, "values": {"formation_energy_eV_per_atom": -0.664, "energy_above_hull_meV_per_atom": 36, "cohesive_energy_eV_per_atom": 5.69, "band_gap_eV": 0.0, "states_at_fermi_level_per_eV_per_atom": 0.46, "unenhanced_sommerfeld_coefficient_mJ_per_K2_per_mol_of_atoms": 1.07, "density_g_per_cm3": 9.34, "volume_Å3_per_atom": 26.74, "magnetic_order": "none", "formation_energy_with_spin_orbit_eV_per_atom": -0.634, "band_gap_with_spin_orbit_eV": 0.0, "states_at_fermi_level_with_spin_orbit_per_eV_per_atom": 0.46, "dimensions_of_bonding": 3, "is_polar": false, "nearest_neighbours_Å": {"La–Ir": 2.82, "Ca–Ir": 3.18}, "neighbours": {"Ca": "6 Ir (4 at 3.18 and 2 at 3.22 Å) and 6 La (4 at 3.46 and 2 at 3.57 Å)", "La1": "6 Ir (2 at 2.96 and 4 at 3.05 Å), 4 La at 3.55 Å and 2 Ca at 3.57 Å", "La2": "5 Ir at 2.82 to 3.29 Å and 6 La (3 at 3.55, 2 at 3.58 and 1 at 3.59 Å)", "La3": "5 Ir at 2.82 to 3.23 Å, 2 Ca at 3.46 Å and 4 La (1 at 3.55, 1 at 3.59 and 2 at 3.75 Å)", "Ir1": "7 La at 2.82 to 3.29 Å and 1 Ca at 3.22 Å", "Ir2": "6 La at 2.82 to 3.15 Å, 2 Ca at 3.18 Å and 1 Ir at 3.36 Å"}, "lowest_mixture_of_other_formulas": [{"formula": "La4Ir3", "space_group": "I-43d", "share_of_atoms": 0.7, "formation_energy_eV_per_atom": -0.76, "structure_is_by_analogy": true}, {"formula": "Ca2LaIr", "space_group": "Cmcm", "share_of_atoms": 0.2, "formation_energy_eV_per_atom": -0.44, "structure_is_from": "OQMD"}, {"formula": "LaIr", "space_group": "P6_3/mmc", "share_of_atoms": 0.1, "formation_energy_eV_per_atom": -0.8, "structure_is_from": "Alexandria"}], "energy_above_that_mixture_meV_per_atom": 36}, "notes_on_the_results": {"notes": ["No lower state came from starting with parallel spins."]}, "run_times": {"relaxation_and_ground_state": ["The learned potential PET-MAD, first guess at the structure, which DFT may not use (10 atoms): 13 s on 4 vCPUs (AMD EPYC).", "Our DFT code, r²SCAN single point, 2 runs (10 atoms): 17 s (128 k-points, light settings) and 22 s (48 k-points, spin-polarised) on 4 vCPUs (AMD EPYC).", "Our DFT code, r²SCAN single point, 3 runs (10 atoms): from 12 s to 15 s (both of those: 128 k-points, spin-polarised, light settings) on 16 vCPUs (AMD EPYC), summing to 41 s.", "Our DFT code, r²SCAN relaxation (10 atoms, 162 k-points, 8 steps): 32 s on 16 vCPUs (AMD EPYC).", "Our DFT code, r²SCAN single point with band energies (10 atoms, 160 k-points, bands at 276 k-points): 19 s on 16 vCPUs (AMD EPYC).", "Our DFT code, r²SCAN single point with density of states (10 atoms, 72 k-points, 576-point k-mesh for the density of states): 13 s on 16 vCPUs (AMD EPYC).", "Our DFT code, r²SCAN+SOC single point with density of states (10 atoms, 72 k-points, 576-point k-mesh for the density of states): 55 s on 16 vCPUs (AMD EPYC).", "Together these used 46 vCPU-minutes."]}}